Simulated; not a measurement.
{"formula": "Y4Mg", "space_group": "I4/mmm", "property": "magnetic ground state among collinear orders", "method": {"name": "r²SCAN", "program": "dft", "known_error": "On metals with no moment on V to Ni or in an f shell in our tests, it told rightly whether a magnet has a net moment or is an antiferromagnet in 4 of 7, gave moments to 7 of 18 that have no magnetic order, and made weak magnets' moments several times too large. Its competing phases and elements may have used any of our builds. Put on one zero, their energies agreed within 0.13 meV per atom in nine of ten, but about one magnetic run in fifty ended in another state."}, "notes": ["The moments are spins alone, and a site's is that within a sphere whose radius is about 0.4 of its atom's shortest bond.", "A label such as Y1 counts that element's sites, in the structure's order.", "The polarisation is averaged over about 0.1 eV.", "r²SCAN can give a metal moments that are too large, or that the real one lacks, and can choose the wrong order."], "caution": "Some of these results are doubtful; see the notes after them.", "values": {"magnetic_order": "ferromagnetic", "kind_of_order_is_decided_in_this_method": false, "net_moment_μB_per_formula_unit": 1.2, "magnetisation_T": 0.09, "site_moments_μB": {"Y1": -0.05, "Y2": 0.33}, "spin_polarisation_at_fermi_level_percent": 14, "list_of_orders": [{"order": "parallel spins", "energy_meV_per_magnetic_atom": 0}, {"order": "spins opposed in none of the Y2–Y2 pairs at 3.75 Å and all at 4.02 Å", "energy_meV_per_magnetic_atom": 6.6}, {"order": "spins opposed in half of the Y2–Y2 pairs at 3.75 Å and none at 4.02 Å", "energy_meV_per_magnetic_atom": 15.1}, {"order": "spins opposed in all of the Y1–Y1 pairs at 3.54 Å, none of the Y2–Y2 pairs at 3.75 Å and none at 4.02 Å", "energy_meV_per_magnetic_atom": 56}]}, "structure": {"cell": {"a": 3.747, "c": 22.206}, "sites": [["Y", "4e", 0, 0, 0.1972], ["Y", "4e", 0, 0, 0.4095], ["Mg", "2a", 0, 0, 0]], "relaxed_in": "r²SCAN", "starting_structure": "a calculated one from the Alexandria database"}, "ground_state": {"method": "r²SCAN", "program": "dft", "energy_above_hull_meV_per_atom": 27}, "notes_on_the_results": {"notes": ["By their coarse meshes of k-points, the list's energies can be several meV off.", "The magnetic order is undecided, since the lowest states are too close to rank with confidence. One of them has opposed spins and no net moment, and the values are for another.", "This is the lowest state found from nine collinear starts. The list's distances and energies, per magnetic atom, are from rougher runs with fewer k-points, on the structure relaxed from parallel spins. With the two compared states relaxed and with the full k-points, the best other state (spins opposed in half of the Y2–Y2 pairs at 3.75 Å and none at 4.02 Å) lies 1.9 meV per magnetic atom higher. The list leaves out further states, from +64 up. The atoms that count as magnetic here are half of the Y.", "The best other state, which lay at +15.1 meV per magnetic atom in the rougher runs, has relaxed into a structure that differs from the ground state's by a strain of up to 3.7% and shifts of up to 0.04 Å. A start with parallel spins that is relaxed from there reaches no clearly lower form."]}}